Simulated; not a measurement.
{"formula": "WNi5Ir4", "space_group": "P-1", "property": "Bader charges", "method": {"name": "r²SCAN, with Bader's analysis of the density", "program": "our DFT code", "known_error": "In our tests on over 100 crystals, our DFT code's and VASP's mean charges of an element differed by 0.01 e in the median, and by about 0.3 e at most, in perchlorates, where our DFT code's match a calculation with all the electrons."}, "notes": ["Sites are numbered by element in the order of the structure's list, and are given only where an element's atoms differ by 0.05 e or more.", "A Bader charge is not an oxidation state: in a salt it's usually smaller, and in an alloy it also counts how the atoms share the space.", "Our own script averages the atoms' charges, and gives any maximum of the density on a bond between two like atoms of a non-metal or metalloid to those atoms.", "Electrons between the atoms, as in an electride, count as an atom's unless the density has a maximum there.", "The values leave out spin–orbit coupling."], "caution": "The crystal's structure or ground state is in some doubt; see the notes after the results.", "values": {"mean_charges_e": {"W": 1.16, "Ni": 0.17, "Ir": -0.5}, "charges_of_unlike_sites_e": {"Ni1": 0.03, "Ni2": 0.2, "Ni3": 0.2, "Ir1": -0.46, "Ir2": -0.54}, "mean_basin_volumes_Å3": {"W": 12.3, "Ni": 10.1, "Ir": 15.9}}, "structure": {"cell": {"a": 4.476, "b": 5.177, "c": 5.925, "alpha": 77.16, "beta": 74.75, "gamma": 75.2}, "sites": [["W", "1a", 0, 0, 0], ["Ni", "1c", 0, 0.5, 0], ["Ni", "2i", 0.2036, 0.7936, 0.5971], ["Ni", "2i", 0.401, 0.6037, 0.1941], ["Ir", "2i", 0.1977, 0.3045, 0.6032], ["Ir", "2i", 0.391, 0.1092, 0.2044]], "relaxed_in": "r²SCAN", "starting_structure": "a calculated one from the Alexandria database"}, "ground_state": {"method": "r²SCAN", "program": "our DFT code", "energy_above_hull_meV_per_atom": 101, "magnetic_order": "ferromagnetic"}, "notes_on_the_results": {"notes": ["The remaining notes are on the crystal's structure and ground state.", "DFT often gives a metal weak moments that the real one lacks, so this one's may not be real."]}, "run_times": {"this_property": ["Our DFT code, r²SCAN single point with Bader charges (10 atoms, 693 k-points, spin-polarised): 2.9 min on 16 vCPUs (Intel Xeon)."]}}